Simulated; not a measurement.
{"formula": "Sr10Cu5W4MoO30", "space_group": "I4/m", "property": "effective masses", "method": {"name": "r²SCAN without spin–orbit coupling or phonons, as the bare bands' conductivity masses, averaged over each edge's carriers at 300 K", "program": "The DFT code and BoltzTraP2 26.3.1", "known_error": "We have no test on magnets or on bands as narrow as its holes', whose masses depend strongly on the functional, and whose real carriers often hop as small polarons."}, "notes": ["A carrier's mass is the harmonic mean over directions.", "The distance to the next band is the least at one k-point, among the states within 0.1 eV of the edge.", "The masses are averaged over magnetic domains.", "The moments are held in their order, which a real crystal may have lost at 300 K. Another order, even of nearly the same energy, can halve or double a heavy mass.", "Values are capped at 50 mₑ. A heavier mass is only rough, and the interpolation's noise can make it far too light.", "The calculated cell is nearly 10 copies of a smaller one. That folds the bands, so the next band can be the same one, brought from another wavevector.", "The remaining notes are on the crystal's structure and ground state.", "r²SCAN can choose the wrong magnetic order, or give one to a crystal that really has none."], "caution": "Some of these results are doubtful; see the notes after them.", "values": {"electron_mass_mₑ": 1.5, "electron_masses_by_direction_mₑ": {"in the ab plane": 1.0, "along c": "over 50"}, "electron_density_of_states_mass_mₑ": 1.8, "effective_density_of_conduction_states_at_300_K_per_cm3": 6.2e+19, "distance_to_the_next_conduction_band_of_its_spin_eV": 0.13, "hole_mass_mₑ": 12, "hole_masses_by_direction_mₑ": {"in the ab plane": 10, "along c": 15}, "hole_density_of_states_mass_mₑ": 6.6, "effective_density_of_valence_states_at_300_K_per_cm3": 4.3e+20, "distance_to_the_next_valence_band_of_its_spin_eV": 0.05}, "structure": {"cell": {"a": 5.39, "c": 42.674}, "sites": [["Sr", "4d", 0, 0.5, 0.25], ["Sr", "8g", 0, 0.5, 0.0497], ["Sr", "8g", 0, 0.5, 0.1499], ["Cu", "2a", 0, 0, 0], ["Cu", "4e", 0, 0, 0.1999], ["Cu", "4e", 0, 0, 0.4003], ["W", "4e", 0, 0, 0.0998], ["W", "4e", 0, 0, 0.3001], ["Mo", "2b", 0, 0, 0.5], ["O", "4e", 0, 0, 0.0548], ["O", "4e", 0, 0, 0.1448], ["O", "4e", 0, 0, 0.2551], ["O", "4e", 0, 0, 0.3451], ["O", "4e", 0, 0, 0.4551], ["O", "8h", 0.2072, 0.2987, 0], ["O", "16i", 0.1998, 0.706, 0.0998], ["O", "16i", 0.1999, 0.7061, 0.3001]], "relaxed_in": "r²SCAN", "starting_structure": "a calculated one from the Materials Project"}, "ground_state": {"method": "r²SCAN", "program": "dft", "energy_above_hull_meV_per_atom": 28, "magnetic_order": "antiferromagnetic"}, "notes_on_the_results": {"notes": ["Electrons: 1.02 mₑ in the ab plane and 93000 along c, with a harmonic mean of 1.53. Their density-of-states mass, with all bands and valleys, is 1.83 mₑ. At the edge's own wavevector, the next band of its spin lies 0.18 eV higher. Among the states within 0.1 eV of the edge, that vertical distance falls to about 0.13 eV.", "The gap of these bands, 0.90 eV, is well under HSE06's, 3.14, but HSE06 can overstate the gaps of such compounds, so either may be the nearer.", "The interpolation failed our checks on a uniform k-mesh of 48 points, so these masses are from one of 128, with any finer points near the band edges.", "The remaining notes are on the crystal's structure and ground state.", "Without a U, the gap in r²SCAN of a compound with moments on an open d shell can be several times too narrow."]}, "run_times": {"this_property": ["r²SCAN single point with band energies, 35 runs (100 atoms, 100 k-points, spin-polarised): from 4.8 min (bands at 2 k-points) to 23 min (bands at 108 k-points) on 32 vCPUs, summing to 7.8 h.", "BoltzTraP2, band interpolation and Boltzmann transport (100 atoms, 20 bands, 435 irreducible k-points): 4 s on 4 vCPUs (AMD EPYC).", "BoltzTraP2, band interpolation and Boltzmann transport (100 atoms, 20 bands, 1,845 irreducible k-points): 93 s on 32 vCPUs (AMD EPYC).", "Together these used 250 vCPU-hours."]}}